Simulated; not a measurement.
{"formula": "PbTi2O5", "space_group": "Pmmn", "property": "Seebeck coefficient against doping and temperature", "of": {"carriers": "holes"}, "method": {"name": "Boltzmann equation at a constant relaxation time, on HSE06's bands with spin–orbit coupling, as our own script fitted them to its levels and r²SCAN's", "program": "The DFT code and BoltzTraP2 26.3.1", "known_error": "In our only tests with gaps over 1 eV in r²SCAN, on three oxides and TiCoSb, whose gaps reach 2.2 eV, it fell short of all 14 measured coefficients, typically by a third. Our checks add no k-points between the lines that a note describes, so a value can occasionally be off by several times what they show, above all where many bands cross near an edge, as in a supercell."}, "notes": ["Each mass is that of one parabolic band with as many holes and the same conductivity or Seebeck coefficient.", "The values without an axis are for grains of all orientations side by side.", "While one sign of carrier conducts, the coefficient depends on how the relaxation time changes with energy, and not on its length. The second set of values has scattering in proportion to the density of states, which in doped crystals missed measurements by more, nearly always falling short, and sometimes had the wrong sign.", "The highest power factor is sought among the dopings of 10¹⁷ to 10²¹ per cm³ that give the coefficient the carriers' own sign, and leave the Fermi level within 0.5 eV of the gap.", "Doping only moves the Fermi level in the static crystal's bands, which is crude at 10²¹ per cm³. Phonon drag and polarons are left out, and whether the crystal can be so doped or so heated isn't calculated.", "The remaining notes are on the crystal's structure and ground state.", "The gap in r²SCAN is typically 20 to 30% too narrow, by our tests."], "structure": {"origin_choice": 2, "cell": {"a": 3.744, "b": 11.586, "c": 5.071}, "sites": [["Pb", "2a", 0.25, 0.25, 0.1214], ["Ti", "4e", 0.25, 0.5954, 0.3965], ["O", "2b", 0.25, 0.75, 0.5317], ["O", "4e", 0.25, 0.0744, 0.4881], ["O", "4e", 0.25, 0.6158, 0.0637]], "relaxed_in": "r²SCAN", "starting_structure": "a calculated one, made by putting other elements into a structure from the Materials Project or the Crystallography Open Database and relaxing it with the learned potential PET-OMat"}, "values": {"net_doping_per_cm3": [1e+18, 1e+19, 1e+20, 1e+21], "seebeck_coefficient_microvolt_per_K": {"300 K": [615, 418, 227, 75], "600 K": [705, 507, 311, 131], "900 K": [754, 555, 358, 169]}, "seebeck_coefficient_with_scattering_by_density_of_states_microvolt_per_K": {"300 K": [560, 363, 174, 39], "600 K": [648, 450, 255, 82], "900 K": [700, 502, 305, 122]}, "seebeck_coefficient_by_axis_microvolt_per_K": {"a": {"300 K": [614, 416, 225, 62], "600 K": [691, 493, 296, 110], "900 K": [734, 535, 338, 146]}, "b": {"300 K": [608, 410, 218, null], "600 K": [null, null, null, null], "900 K": [null, null, null, null]}, "c": {"300 K": [620, 422, 232, 86], "600 K": [720, 522, 326, 148], "900 K": [771, 573, 376, 186]}}, "conductivity_over_relaxation_time_1e18_per_ohm_m_s": {"300 K": [0.017, 0.17, 1.7, 14], "600 K": [0.014, 0.14, 1.4, 12], "900 K": [0.012, 0.12, 1.2, 10]}, "conductivity_over_relaxation_time_by_axis_1e18_per_ohm_m_s": {"a": {"300 K": [0.017, 0.17, 1.6, 13], "600 K": [0.013, 0.13, 1.3, 10], "900 K": [0.01, 0.1, 0.99, 8.2]}, "b": {"300 K": [0.011, 0.11, 1.1, null], "600 K": [null, null, null, null], "900 K": [null, null, null, null]}, "c": {"300 K": [0.023, 0.23, 2.3, 21], "600 K": [0.021, 0.21, 2.1, 20], "900 K": [0.019, 0.19, 1.9, 18]}}, "fermi_level_below_the_valence_band_top_eV": {"300 K": [-0.12, -0.06, 0.01, 0.12], "600 K": [-0.3, -0.18, -0.06, 0.1], "900 K": [-0.51, -0.33, -0.15, 0.06]}, "conductivity_mass_in_electron_masses": {"300 K": [1.6, 1.7, 1.7, 2.0], "600 K": [2.0, 2.0, 2.0, 2.3], "900 K": [2.4, 2.4, 2.4, 2.7]}, "seebeck_mass_in_electron_masses": {"300 K": [2.6, 2.6, 2.6, 2.6], "600 K": [2.6, 2.6, 2.6, 2.5], "900 K": [2.5, 2.5, 2.5, 2.4]}, "highest_power_factor_over_relaxation_time_1e10_W_per_m_K2_s": {"300 K": 10, "600 K": 22, "900 K": 30}, "doping_at_that_power_factor_per_cm3": {"300 K": 3e+20, "600 K": 6e+20, "900 K": 9e+20}, "seebeck_coefficient_at_that_power_factor_microvolt_per_K": {"300 K": 142, "600 K": 164, "900 K": 175}, "gap_of_these_bands_eV": 3.74}, "ground_state": {"method": "r²SCAN", "program": "dft", "energy_above_hull_meV_per_atom": 39, "magnetic_order": "none"}, "notes_on_the_results": {"notes": ["The bands are r²SCAN's, corrected by a fit to HSE06's own levels at 38 k-points. Near the edges the fit misses a point that is left out of it by about 4 meV, on average.", "The bands have a gap of 3.74 eV, against a gap of 2.73 eV in r²SCAN with spin–orbit coupling.", "Within 0.3 eV of their top, the valence bands have maxima at a point near k = (0.35, 0, 0) (2 valleys) and at the zone-boundary point k = (0.5, 0.5, 0) (one valley, 0.11 eV lower). Here k is in the reciprocal axes of the conventional cell. Valleys with a barrier of under 15 meV between them count as one. Where two bands cross, the interpolation can make the crossing look like a valley.", "The sums count the calculated bands' states within 1.2 eV of the band edges, with BoltzTraP2's limit on the Fermi function's argument (fd._FD_XMAX) set to 60. For the second set, our script finds the mean squared velocity at each energy in bins of 0.005 meV, on up to eight randomly shifted k-meshes.", "BoltzTraP2 interpolated the bands from 864 k-points that symmetry leaves distinct, and misses further points near the edges by about 1 meV. The crystal's lattice planes lie up to 11.6 Å apart, so each k-point near a band edge was put on a line of 16 across the zone, at right angles to those planes. As a check, the sums were repeated with lines of half as many, and with a Fourier series that is smoother from one line to the next, each time with other random shifts. That changes the given tables of Seebeck coefficients and conductivities by 4% or less, with a coefficient's size taken as at least 86 μV/K and at most 500. Any that it changes by over 5%, or doesn't give, is null, as is an axis's coefficient wherever its conductivity is. So is any mass or power factor that rests on one, or itself changes by over 10%, or whose best doping isn't settled."]}, "run_times": {"this_property": ["r²SCAN+SOC single point with band energies, 12 runs (16 atoms, 40 k-points): from 13 s (bands at 8 k-points) to 99 s (bands at 96 k-points) on 16 vCPUs, summing to 8.0 min.", "Gaussian-process model of a hybrid's correction to the bands, 3 runs: 2 s each on 4 vCPUs (AMD EPYC), summing to 6 s.", "HSE06+SOC single point with band energies, 2 runs (16 atoms, 18 k-points, light settings): 1.7 min (bands at 12 k-points) and 2.7 min (bands at 18 k-points) on 16 vCPUs (AMD EPYC).", "BoltzTraP2, band interpolation and Boltzmann transport, 3 runs (16 atoms, 9 bands): from 16 s (467 irreducible k-points) to 23 s (864 irreducible k-points) on 4 vCPUs (AMD EPYC), summing to 60 s.", "BoltzTraP2, band interpolation and search for valleys (16 atoms, 9 bands, 197 irreducible k-points): 2 s on 4 vCPUs (AMD EPYC).", "Together these used 3.4 vCPU-hours."]}}